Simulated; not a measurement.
{"formula": "C10H12N2O7", "space_group": "P1", "property": "band gap", "method": {"name": "HSE06, without phonons or spin–orbit coupling, but for the values that name the coupling", "program": "dft", "known_error": "In our tests on crystals of molecules or rare-gas atoms, HSE06's gap was 2 to 4.6 eV narrower than our G₀W₀'s and 3.8 narrower than one measured band gap, though 0.3 above one edge of absorption."}, "notes": ["Coordinates of k are in the reciprocal axes of the conventional cell."], "structure": {"cell": {"a": 4.44, "b": 6.395, "c": 9.657, "alpha": 81.49, "beta": 90.2, "gamma": 86.96}, "sites": [["C", "1a", 0, 0, 0], ["C", "1a", 0.0081, 0.4248, 0.5234], ["C", "1a", 0.1478, 0.5768, 0.6099], ["C", "1a", 0.228, 0.8751, 0.9285], ["C", "1a", 0.4471, 0.9083, 0.2923], ["C", "1a", 0.6059, 0.2365, 0.1368], ["C", "1a", 0.6359, 0.0189, 0.1795], ["C", "1a", 0.7736, 0.3232, 0.023], ["C", "1a", 0.84, 0.8982, 0.111], ["C", "1a", 0.9214, 0.7533, 0.637], ["H", "1a", 0.1299, 0.3478, 0.7941], ["H", "1a", 0.1359, 0.9647, 0.425], ["H", "1a", 0.1882, 0.3176, 0.4936], ["H", "1a", 0.3275, 0.5515, 0.8138], ["H", "1a", 0.3331, 0.647, 0.5491], ["H", "1a", 0.4704, 0.3754, 0.7163], ["H", "1a", 0.4531, 0.3373, 0.1881], ["H", "1a", 0.5317, 0.8893, 0.787], ["H", "1a", 0.7524, 0.491, 0.9838], ["H", "1a", 0.8017, 0.1622, 0.5841], ["H", "1a", 0.8731, 0.7293, 0.1434], ["H", "1a", 0.9077, 0.5165, 0.4282], ["O", "1a", 0.2741, 0.0409, 0.3534], ["O", "1a", 0.2834, 0.6865, 0.969], ["O", "1a", 0.3633, 0.9842, 0.8222], ["O", "1a", 0.4511, 0.7161, 0.3196], ["O", "1a", 0.7784, 0.7297, 0.7496], ["O", "1a", 0.7872, 0.3087, 0.604], ["O", "1a", 0.8892, 0.9104, 0.5413], ["N", "1a", 0.2748, 0.4552, 0.7414], ["N", "1a", 0.9631, 0.2077, 0.9548]], "relaxed_in": "r²SCAN+rVV10", "starting_structure": "a measured one from the Crystallography Open Database"}, "values": {"band_gap_eV": 4.33, "gap_type": "indirect", "valence_top_at": "zone-boundary point k = (0.5, 0.5, 0)", "conduction_bottom_at": "zone-boundary point k = (0, 0.5, 0.5)", "least_direct_gap_eV": 4.44, "least_direct_gap_at": "zone-boundary point k = (0, 0.5, 0.5)", "band_gap_with_spin_orbit_eV": 4.33}, "ground_state": {"method": "r²SCAN+rVV10", "program": "dft", "energy_above_hull_meV_per_atom": 173, "band_gap_eV": 3.15, "magnetic_order": "none"}, "notes_on_the_results": {"notes": ["Spin–orbit coupling doesn't change the gap in r²SCAN on this structure, and so is taken not to change HSE06's.", "The remaining notes are on the crystal's structure and ground state.", "Its volume ends 6% smaller than in the measured structure from which it began. The calculation leaves out thermal and zero-point expansion."]}, "run_times": {"this_property": ["HSE06 single point with band energies (31 atoms, 24 k-points, bands at 6 k-points): 20 s on 16 vCPUs (AMD EPYC).", "r²SCAN single point, 2 runs (31 atoms): 7 s (36 k-points) and 15 s (140 k-points) on 16 vCPUs (AMD EPYC).", "r²SCAN single point with band energies, 2 runs (31 atoms, 36 k-points): 8 s (bands at 144 k-points) and 12 s (bands at 68 k-points) on 16 vCPUs (AMD EPYC).", "r²SCAN+SOC single point with band energies (31 atoms, 36 k-points, with a search for the band edges over many further k-points): 31 s on 16 vCPUs (AMD EPYC).", "Together these used 25 vCPU-minutes.", "Of these, the runs added for a study of the band edges with spin–orbit coupling (methods run: r²SCAN, r²SCAN+SOC) used 19 vCPU-minutes.", "A calculation may also rest on runs that weren't added for it."]}}